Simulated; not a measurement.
{"formula": "GaAlTe3", "space_group": "Cc", "property": "point defect", "of": {"defect": "Ce on Ga's site"}, "method": {"name": "r²SCAN+rVV10 supercell at one k-point, searched from several starting structures in PBEsol, corrected for its size, and set against HSE06's band edges", "program": "VASP 6.6.1, with our DFT code for the band edges and the permittivity, and pydefect 0.10.1 for the correction", "known_error": "Levels of a 4f shell weren't checked against measurement, but in r²SCAN Eu's lay 1.1 and 2.9 eV nearer the valence band, in two crystals, than an empirical model of spectra puts them; formation energies were 0.5 eV off for Schottky and Frenkel pairs, nearly all in halides, and a like calculation of neutral oxygen vacancies was 0.8 eV off."}, "notes": ["Charges from +1 to −1 were calculated, in a supercell of 50 atoms whose images lie 11.7 Å apart. There, at one mean-value k-point, away from Γ, VASP relaxed 14 defect structures with PBEsol, and then, with r²SCAN+rVV10, the best at each charge that the defect held. A relaxation stops, often at its first step in the second functional, once it is predicted to gain under 4 meV more in the first or 8 meV in the second, and that gain is counted. One that runs out of steps may have up to 50 meV left. The size correction (after Kumagai and Oba) uses a static permittivity of 10.7 to 13.4 by axis.", "Only the nearest neighbours are listed, so longer bonds may be left out.", "The remaining notes are on the crystal's structure and ground state.", "Without spin–orbit coupling, a narrow gap in r²SCAN+rVV10 of a compound of Sb, Te, Hg or Tl can be too wide as well as too narrow.", "With spin–orbit coupling a gap in r²SCAN+rVV10 is usually too narrow, so it needn't be nearer the real one than the gap without."], "caution": "Some of these results are doubtful; see the notes after them.", "structure": {"cell": {"a": 7.243, "b": 12.686, "c": 7.218, "beta": 108.55}, "sites": [["Ga", "4a", 0, 0.2505, 0], ["Al", "4a", 0.0284, 0.0866, 0.5042], ["Te", "4a", 0.3623, 0.4225, 0.6183], ["Te", "4a", 0.3894, 0.2375, 0.1119], ["Te", "4a", 0.3994, 0.083, 0.6456]], "relaxed_in": "r²SCAN+rVV10", "starting_structure": "a calculated one, made by putting other elements into a structure from the Materials Project or the Crystallography Open Database and relaxing it with the learned potential PET-OMat"}, "values": {"stable_charges": null, "transition_levels": null, "formation_energy_with_fermi_level_at_valence_band_top_eV": null, "formation_energy_with_fermi_level_in_mid_gap_eV": null}, "ground_state": {"method": "r²SCAN+rVV10", "program": "our DFT code", "energy_above_hull_meV_per_atom": 2, "magnetic_order": "none"}, "notes_on_the_results": {"notes": ["The band edges are HSE06's, by our DFT code, 1.4 eV apart. Aligned by the mean electrostatic potential, HSE06's valence-band top lies 0.23 eV below r²SCAN+rVV10's, and its conduction-band bottom 0.19 eV above r²SCAN+rVV10's, whose gap is 0.98 eV with the supercell's settings. These values leave out spin–orbit coupling, which narrows the ground state's gap by 0.15 eV. Unless it is said below, a deep level stays put while those edges move, so its depth changes by that edge's shift.", "The defect's levels aren't settled, since at a charge of −1 a run didn't finish or didn't settle.", "The study goes on without counting those runs of the defect, so none of the numbers below is settled. The states that are counted give no level in the gap.", "At a charge of 0, with one unpaired electron and 96% of the atoms' spin on one Ce, it has 5 Te at 3.01 to 3.48 Å and 2 Al at 3.48 to 3.60 Å, where Ga had 4 Te at 2.57 to 2.68 Å, and lies 1.3 Å off the site, and 2 Te atoms have moved 0.7 Å off their sites.", "Formation energy, not settled: 1.84 eV with the Fermi level in mid-gap (1.84 eV at the valence-band top and 1.84 eV at the conduction-band bottom), under the conditions of growth that favour the defect most, with chemical potentials, counted from the elements at 0 K, of −4.16 eV for Ce and −0.67 eV for Ga, in equilibrium with solid Ga₂Te₃ from the Materials Project, solid Ce₁₀Te₁₉ from the Materials Project and solid Ga₇Te₁₀ from the Materials Project. These energies put the crystal 2 meV per atom above its competing phases of other formulas, which is within the functional's error, so it is taken as level with them, which narrows the chemical potentials' range or fixes them.", "At a charge of −1 at least one starting structure didn't settle, or rearranged the whole cell, and is left out. Where Ce has a partly filled d or f shell, its levels are less sure, since r²SCAN misplaces such a shell. Spin–orbit coupling is left out, though it is strong in the f shell of Ce."]}, "run_times": {"this_property": ["Our DFT code, r²SCAN single point, 2 runs (10 atoms): 13 s (36 k-points) and 28 s (5×5×5 k-mesh) on 4 vCPUs.", "Our DFT code, r²SCAN single point with band energies (10 atoms, 36 k-points, bands at 79 k-points): 13 s on 16 vCPUs (AMD EPYC).", "Our DFT code, r²SCAN single point with band energies, 3 runs (10 atoms, 36 k-points): from 18 s (bands at 10 k-points) to 29 s (bands at 45 k-points) on 4 vCPUs (AMD EPYC), summing to 69 s.", "Our DFT code, HSE06 single point with band energies (10 atoms, 60 k-points, bands at 4 k-points): 3.8 min on 16 vCPUs (Intel Xeon).", "Our DFT code, r²SCAN single point with band energies (10 atoms, 4×4×4 k-mesh, bands at 4 k-points): 19 s on 4 vCPUs (Intel Xeon).", "Our DFT code, r²SCAN DFPT Γ-point phonons, permittivity and Born charges with their ground state (10 atoms, 80 k-points, 7×7×7 k-mesh for the density and further k-points of its own for the field's response): 6.0 min on 16 vCPUs (Intel Xeon).", "pydefect, finite-size charge corrections, 10 runs: 2 to 3 s each on 4 vCPUs (AMD EPYC), summing to 25 s.", "Its runs, timed or not, include those on the perfect crystal, and any on an element, but not those behind its hull of competing phases."]}}